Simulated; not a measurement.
{"formula": "Mg3CrH7", "space_group": "Cmcm", "property": "plasma frequency and Fermi velocity", "method": {"name": "r²SCAN", "program": "The DFT code and BoltzTraP2 26.3.1", "known_error": "In our tests on 28 metals, its plasma frequencies missed the measured ones by 13% in the median and were mostly too high, most of all in the magnets Fe and FeSn, at 1.7 and 2.6 times the measured."}, "notes": ["BoltzTraP2 interpolated the bands from 480 irreducible k-points. The sums over the Fermi surface are at 300 K, without spin–orbit coupling. The plasma frequency is Drude's, unscreened. All electrons are taken to have one mean free path λ, which isn't calculated. Correlations that make electrons heavier are left out.", "These are the figures of the magnetic order that is given, and can change much with that order.", "The remaining notes are on the crystal's structure and ground state.", "r²SCAN can give a metal moments that are too large, or that the real one lacks, and can choose the wrong order.", "r²SCAN puts the magnetic metals Cr, Fe and Co too low in energy beside many of their compounds, so this crystal's energy above the hull may be too high."], "caution": "Some of these results are doubtful; see the notes after them.", "values": {"plasma_frequency_eV": 0.64, "rms_fermi_velocity_1e5_m_per_s": 1.77, "resistivity_times_mean_free_path_1e-16_ohm_m2": 221, "lowest_plasma_frequency_eV": 0.39, "highest_plasma_frequency_eV": 0.74, "resistivity_times_mean_free_path_along_best_axis_1e-16_ohm_m2": 170, "resistivity_times_mean_free_path_along_worst_axis_1e-16_ohm_m2": 490, "spin_polarisation_of_current_percent": -100}, "structure": {"cell": {"a": 4.716, "b": 8.258, "c": 10.349}, "sites": [["Mg", "4c", 0, 0.0183, 0.25], ["Mg", "8f", 0, 0.337, 0.0671], ["Cr", "4a", 0, 0, 0], ["H", "4c", 0, 0.2948, 0.25], ["H", "8f", 0, 0.1638, 0.5971], ["H", "16h", 0.2427, 0.4272, 0.5969]], "relaxed_in": "r²SCAN", "starting_structure": "a guess, made by putting other elements into another crystal's structure, and relaxing or resizing it with learned potentials"}, "ground_state": {"method": "r²SCAN", "program": "dft", "energy_above_hull_meV_per_atom": 44, "magnetic_order": "ferromagnetic"}, "notes_on_the_results": {"notes": ["The plasma frequency is 0.74 eV along b, 0.74 along a and 0.39 along c, with a root mean square of 0.64.", "The resistivity times λ is 170 × 10⁻¹⁶ Ω m² along a, 178 along b and 490 along c, with a harmonic mean of 221.", "The mean plasma frequency is 0.00 eV for the majority spin and 0.64 eV for the minority spin, which add in squares. In these sums the two spins have 0.00 and 0.05 states per eV and atom. With one relaxation time, the current's spin polarisation is 100%, in favour of the minority spin.", "In this method it has few carriers, whose number rests on a slight overlap of the bands, so these figures are only rough.", "The remaining notes are on the crystal's structure and ground state.", "The crystal's relaxation began in space group P6_3/mmc with 22 atoms in the primitive cell, and didn't keep that symmetry."]}, "run_times": {"this_property": ["r²SCAN single point with band energies, 5 runs (22 atoms, 432 k-points, spin-polarised): from 21 s (bands at 80 k-points) to 30 s (bands at 480 k-points) on 16 vCPUs (Intel Xeon), summing to 2.3 min.", "BoltzTraP2, band interpolation and Boltzmann transport, 3 runs (22 atoms, 5 bands): from 2 s (80 irreducible k-points) to 3 s (480 irreducible k-points) on 4 vCPUs (AMD EPYC), summing to 7 s.", "Together these used 37 vCPU-minutes."]}}